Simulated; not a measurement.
{"material": "R-3m PtCoO₂(0001) on Pnnm Zr₂Se(010)", "family": "joints between two conductors", "design": {"substrate": "Zr2Se", "film": "PtCoO2", "fit": 1}, "method": "One abrupt interface between two stoichiometric slabs in vacuum, at 0 K, with the film strained to the substrate. Indices are on the axes of each space group's standard setting. Each crystal was relaxed beforehand in r²SCAN+rVV10 in VASP. The learned potential PET-MAD ranked its faces and endings, and with D3 chose the arrangement, and but for magnetic metals and some other magnets set the film's thinning and inner displacements and each slab's far face, which DFT holds as they are. r²SCAN+rVV10 in our DFT code (PAW, 480 eV, dipole correction) relaxed up to 6 Å on each side of the interface, and the same atoms of each slab alone, for up to three pairs of endings. The values are those of the pair with the highest work of separation less the cost of its two cuts, which is the potential's less what the bare slabs gain in DFT.", "check_against_measurements": {"summary": "The works were compared with published values for 30 pairs. The 6 pairs of solid elements, whose values rest on estimated surface energies, were 0.27 J/m² off (root mean square), but the 24 of a metal on a carbide, nitride or boride, mostly measured as liquid drops and then raised by 28% (the median by which the solid metals' calculated surface energies exceed their liquids' measured surface tensions), were 1.3 J/m² too high on average, and their differences hardly beat predicting none (1.15 against 1.26 J/m²). The work functions of 41 faces, nearly all of elements, were 0.31 eV off, and 0.11 eV too low on average. Works between other compounds, and the distance, are unchecked. About a fifth of the library was added after this comparison: most of its magnets, ordered alloys and semimetals, every crystal of over 24 atoms, and those with Pr, Nd or a noble gas.", "properties": {"work of separation": {"bar": "missed, with an error in a change of 1.18 J/m², against a bar of 0.45 and 1.44 for predicting no change", "least_change_taken_as_resolved": "1.45 J/m²"}, "contact potential": {"bar": "missed, with an error in a change of 0.41 eV, against a bar of 0.30 and 0.82 for predicting no change", "least_change_taken_as_resolved": "0.45 eV"}}}, "warnings": ["Only those faces of Zr₂Se that have small cells were tried, so it may have one of lower energy.", "Nothing tests how far the two crystals would react in time, or whether this interface could be grown. Other faces, endings or oxygen contents can give very different values."], "substrate": {"formula": "Zr2Se", "space_group": "Pnnm", "lattice_lengths_A": [12.661, 15.819, 3.618], "face": "(010)", "cells_in_the_ending": 1, "outer_planes_before_relaxing": "ZrSe, Zr₂ at 0.7 Å, ZrSe at 1.4 Å, Se at 2.3 Å", "on_the_relaxed_bare_face": "each element's outermost atom lies at a depth of 0.0 Å for Se and 0.2 Å for Zr", "bare_work_function_eV": 3.75}, "film": {"formula": "PtCoO2", "space_group": "R-3m", "lattice_lengths_A": [2.815, 2.815, 17.819], "face": "(0001)", "cells_in_the_ending": 1, "outer_planes_before_relaxing": "Pt, O at 2.0 Å, Co at 3.0 Å", "on_the_relaxed_bare_face": "each element's outermost atom lies at a depth of 0.0 Å for Pt, 2.1 Å for O and 3.1 Å for Co", "note": "The lattice lengths are the unstrained crystal's, and the bare levels the strained film's.", "bare_work_function_eV": 5.46}, "fit": "14 cells of PtCoO₂(0001) on 2 of Zr₂Se(010), with [41-50] along [001], in 91.6 Å² and 184 atoms; the film is strained by −1.9% and −2.9% in the plane and +1.1% along its normal", "values": {"work_of_separation_J_per_m2": 5.73, "shortest_distance_across_A": 2.4, "contact_potential_eV": 1.71}, "standard_errors": {}, "definitions": {"work_of_separation_J_per_m2": "The energy to part the interface into two relaxed slabs, with the film still strained.", "shortest_distance_across_A": "The shortest distance between an atom of the substrate and one of the film.", "contact_potential_eV": "The film's work function less the substrate's, on the bare faces that join."}, "search": ["the learned potential PET-MAD, with D3's dispersion, relaxed 96 placings of 6 pairs of endings, and has a work of separation of 5.51 J/m² for this one", "Zr₂Se ends, before relaxing and in one cell of its face, in ZrSe, Zr₂ at 0.7 Å, ZrSe at 1.4 Å, Se at 2.3 Å", "PtCoO₂ ends, before relaxing and in one cell of its face, in Pt, O at 2.0 Å, Co at 3.0 Å"], "other_endings": ["in the same DFT with Zr₂Se ending in Se, Zr at 0.6 Å, Zr₂Se at 1.1 Å, Zr at 2.0 Å, which ranks 1.03 J/m² behind: contact potential +1.67 eV and work of separation 4.70 J/m², with a bare work function of 3.78 eV for Zr₂Se and Pt–Se nearest across (its joined cell's furthest atom, of Zr, moved 0.62 Å)", "in the same DFT with PtCoO₂ ending in O, Co at 1.0 Å, O at 1.9 Å, which ranks 1.39 J/m² behind: contact potential +4.18 eV and work of separation 4.43 J/m², with a bare work function of 7.92 eV for PtCoO₂ and O–Zr nearest across (its joined cell's furthest atom, of Se, moved 0.68 Å)"], "bonding": "shortest distance across 2.40 Å (Pt–Se, the film's atom first); contacts within 1.17 times their covalent radii and 0.7 Å of both atoms' shortest: Pt–Se 2.2 per nm² at 2.40–2.41 Å, Pt–Zr 28.4 per nm² at 2.47–3.14 Å", "structure": {"cell_A": [[7.236, 0.0, 0.0], [0.0, 12.661, 0.0], [0.0, 0.0, 40.32]], "symbols": "Se Zr Zr Se Zr Zr Zr Zr Se Zr Zr Se Zr Se Zr Zr Se Zr Se Zr Zr Se Zr Zr Zr Zr Se Zr Zr Se Zr Se Zr Zr Se Zr Se Zr Zr Se Zr Zr Zr Zr Se Zr Zr Se Zr Se Zr Zr Se Zr Se Zr Zr Se Zr Zr Zr Zr Se Zr Zr Se Zr Se Zr Zr Se Zr O Co O Pt O Co O Pt O Co O Pt O Co O Pt O Co O Pt O Co O Pt O Co O Pt O Co O Pt O Co O Pt O Co O Pt O Co O Pt O Co O Pt O Co O Pt O Co O Pt O Co O Pt O Co O Pt O Co O Pt O Co O Pt O Co O Pt O Co O Pt O Co O Pt O Co O Pt O Co O Pt O Co O Pt O Co O Pt O Co O Pt O Co O Pt O Co O Pt", "substrate_atoms": 72, "positions_from_the_learned_potential_A": [[7.23, 10.35, 6.78], [0.0, 0.29, 7.59], [1.8, 5.26, 7.9], [0.0, 3.14, 7.81], [7.23, 7.89, 7.96], [1.81, 10.76, 8.81], [1.81, 1.88, 9.5], [7.24, 4.74, 10.31], [0.0, 9.41, 10.41], [1.81, 7.35, 10.36], [7.23, 12.24, 10.9], [0.0, 2.31, 11.54], [1.81, 10.12, 12.34], [1.81, 5.33, 12.4], [0.0, 7.32, 13.02], [1.81, 0.99, 13.13], [0.0, 11.66, 13.75], [0.0, 3.79, 13.81], [1.81, 8.64, 14.64], [1.81, 5.92, 15.28], [0.0, 1.06, 15.76], [1.81, 3.11, 15.77], [1.81, 11.11, 15.82], [0.01, 8.26, 16.64], [7.23, 4.45, 17.37], [1.79, 1.54, 18.16], [1.81, 9.51, 18.39], [0.01, 11.54, 18.41], [1.81, 6.71, 18.59], [1.82, 4.03, 19.39], [0.01, 9.21, 21.08], [7.23, 1.01, 20.15], [1.9, 11.87, 21.29], [7.22, 5.1, 21.27], [1.76, 7.2, 21.21], [1.85, 2.46, 21.62], [3.61, 10.35, 6.78], [3.62, 0.29, 7.59], [5.42, 5.26, 7.9], [3.62, 3.14, 7.81], [3.62, 7.89, 7.96], [5.43, 10.76, 8.81], [5.43, 1.88, 9.5], [3.62, 4.74, 10.31], [3.62, 9.41, 10.41], [5.43, 7.35, 10.36], [3.62, 12.24, 10.9], [3.62, 2.31, 11.54], [5.43, 10.12, 12.34], [5.43, 5.33, 12.4], [3.62, 7.32, 13.02], [5.43, 0.99, 13.13], [3.62, 11.66, 13.75], [3.62, 3.79, 13.81], [5.43, 8.64, 14.64], [5.43, 5.92, 15.28], [3.62, 1.06, 15.76], [5.43, 3.11, 15.77], [5.43, 11.11, 15.82], [3.62, 8.27, 16.65], [3.61, 4.44, 17.36], [5.45, 1.54, 18.16], [5.45, 9.51, 18.37], [3.63, 11.54, 18.37], [5.43, 6.71, 18.58], [5.4, 4.04, 19.4], [3.64, 9.09, 20.62], [3.61, 1.01, 20.09], [5.4, 11.91, 21.28], [3.57, 5.26, 21.24], [5.46, 7.18, 21.21], [5.32, 2.49, 21.63], [1.88, 8.16, 33.54], [2.91, 9.37, 32.64], [3.94, 10.58, 31.61], [3.94, 10.58, 29.64], [3.93, 10.58, 27.62], [1.87, 8.2, 26.64], [2.87, 9.4, 25.62], [2.44, 9.69, 22.99], [3.95, 6.35, 33.54], [4.98, 7.56, 32.64], [6.01, 8.77, 31.61], [6.01, 8.78, 29.64], [5.98, 8.79, 27.64], [3.94, 6.37, 26.63], [4.95, 7.56, 25.61], [4.96, 7.29, 23.57], [6.54, 7.26, 33.54], [0.33, 8.47, 32.64], [1.36, 9.67, 31.61], [1.36, 9.68, 29.64], [1.34, 9.69, 27.64], [6.51, 7.28, 26.68], [0.29, 8.48, 25.71], [0.1, 8.53, 23.57], [3.43, 3.64, 33.54], [4.47, 4.85, 32.64], [5.49, 6.06, 31.61], [5.49, 6.06, 29.64], [5.48, 6.06, 27.65], [3.44, 3.66, 26.66], [4.49, 4.84, 25.66], [4.81, 4.55, 23.44], [6.02, 4.54, 33.54], [7.05, 5.75, 32.64], [0.84, 6.96, 31.61], [0.84, 6.97, 29.64], [0.84, 6.99, 27.65], [6.02, 4.55, 26.67], [7.05, 5.78, 25.77], [7.16, 5.81, 23.66], [1.37, 5.45, 33.54], [2.4, 6.66, 32.64], [3.43, 7.87, 31.61], [3.42, 7.87, 29.64], [3.43, 7.87, 27.62], [1.38, 5.48, 26.67], [2.4, 6.72, 25.62], [2.32, 6.99, 23.56], [2.92, 0.93, 33.54], [3.95, 2.13, 32.64], [4.98, 3.34, 31.61], [4.97, 3.35, 29.64], [4.99, 3.34, 27.65], [2.91, 0.93, 26.66], [3.93, 2.14, 25.71], [3.66, 2.13, 23.59], [5.5, 1.83, 33.54], [6.53, 3.04, 32.64], [0.33, 4.25, 31.61], [0.32, 4.25, 29.64], [0.36, 4.26, 27.65], [5.5, 1.84, 26.66], [6.56, 3.05, 25.67], [7.06, 3.06, 23.47], [0.85, 2.74, 33.54], [1.88, 3.94, 32.64], [2.91, 5.15, 31.61], [2.91, 5.16, 29.64], [2.93, 5.17, 27.64], [0.86, 2.75, 26.65], [1.9, 3.99, 25.67], [2.16, 4.33, 23.43], [2.4, 10.87, 33.54], [3.43, 12.08, 32.64], [4.46, 0.63, 31.61], [4.46, 0.64, 29.64], [4.47, 0.63, 27.65], [2.36, 10.89, 26.61], [3.41, 12.09, 25.65], [3.58, 12.04, 23.38], [4.98, 11.78, 33.54], [6.02, 0.33, 32.64], [7.05, 1.54, 31.61], [7.04, 1.54, 29.64], [7.06, 1.55, 27.64], [4.96, 11.78, 26.63], [6.0, 0.35, 25.67], [5.89, 0.64, 23.49], [0.33, 0.02, 33.54], [1.36, 1.23, 32.64], [2.39, 2.44, 31.61], [2.39, 2.44, 29.64], [2.41, 2.45, 27.65], [0.31, 0.03, 26.65], [1.35, 1.23, 25.69], [1.35, 0.81, 23.52], [4.47, 9.07, 33.54], [5.5, 10.27, 32.64], [6.53, 11.48, 31.61], [6.53, 11.49, 29.64], [6.51, 11.5, 27.64], [4.43, 9.1, 26.6], [5.46, 10.29, 25.63], [5.07, 9.88, 22.97], [7.05, 9.97, 33.54], [0.85, 11.18, 32.64], [1.88, 12.39, 31.61], [1.87, 12.39, 29.64], [1.87, 12.38, 27.64], [7.01, 10.0, 26.64], [0.79, 11.2, 25.64], [0.17, 11.14, 23.2]], "relaxed_positions_A": [[7.23, 10.35, 6.78], [0.0, 0.29, 7.59], [1.8, 5.26, 7.9], [0.0, 3.14, 7.81], [7.23, 7.89, 7.96], [1.81, 10.76, 8.81], [1.81, 1.88, 9.5], [7.24, 4.74, 10.31], [0.0, 9.41, 10.41], [1.81, 7.35, 10.36], [7.23, 12.24, 10.9], [0.0, 2.31, 11.54], [1.81, 10.12, 12.34], [1.81, 5.33, 12.4], [0.0, 7.32, 13.02], [1.81, 0.99, 13.13], [0.0, 11.66, 13.75], [0.0, 3.79, 13.81], [1.81, 8.64, 14.64], [1.81, 5.92, 15.28], [0.0, 1.06, 15.76], [1.81, 3.11, 15.77], [1.81, 11.11, 15.82], [0.01, 8.27, 16.68], [7.22, 4.43, 17.4], [1.8, 1.49, 18.15], [1.82, 9.47, 18.49], [0.02, 11.52, 18.42], [1.81, 6.68, 18.6], [1.81, 3.97, 19.39], [0.02, 9.13, 20.98], [7.25, 0.98, 20.15], [1.9, 11.83, 21.35], [7.21, 5.1, 21.27], [1.78, 7.18, 21.26], [1.88, 2.42, 21.64], [3.61, 10.35, 6.78], [3.62, 0.29, 7.59], [5.42, 5.26, 7.9], [3.62, 3.14, 7.81], [3.62, 7.89, 7.96], [5.43, 10.76, 8.81], [5.43, 1.88, 9.5], [3.62, 4.74, 10.31], [3.62, 9.41, 10.41], [5.43, 7.35, 10.36], [3.62, 12.24, 10.9], [3.62, 2.31, 11.54], [5.43, 10.12, 12.34], [5.43, 5.33, 12.4], [3.62, 7.32, 13.02], [5.43, 0.99, 13.13], [3.62, 11.66, 13.75], [3.62, 3.79, 13.81], [5.43, 8.64, 14.64], [5.43, 5.92, 15.28], [3.62, 1.06, 15.76], [5.43, 3.11, 15.77], [5.43, 11.11, 15.82], [3.62, 8.27, 16.69], [3.61, 4.43, 17.37], [5.44, 1.51, 18.15], [5.44, 9.48, 18.47], [3.63, 11.51, 18.41], [5.42, 6.69, 18.59], [5.38, 3.99, 19.4], [3.63, 9.11, 20.81], [3.63, 0.97, 20.09], [5.46, 11.87, 21.32], [3.55, 5.21, 21.26], [5.42, 7.17, 21.25], [5.29, 2.47, 21.64], [1.87, 8.18, 33.58], [2.91, 9.39, 32.68], [3.93, 10.6, 31.65], [3.93, 10.6, 29.68], [3.91, 10.6, 27.65], [1.85, 8.21, 26.66], [2.86, 9.41, 25.64], [2.65, 9.61, 23.22], [3.94, 6.37, 33.58], [4.97, 7.58, 32.68], [6.0, 8.79, 31.65], [6.0, 8.79, 29.68], [5.97, 8.81, 27.67], [3.94, 6.39, 26.66], [4.95, 7.59, 25.65], [4.95, 7.42, 23.59], [6.53, 7.28, 33.58], [0.32, 8.48, 32.68], [1.35, 9.69, 31.65], [1.35, 9.7, 29.68], [1.33, 9.7, 27.67], [6.51, 7.3, 26.7], [0.29, 8.49, 25.71], [0.18, 8.53, 23.51], [3.42, 3.66, 33.58], [4.46, 4.87, 32.68], [5.48, 6.08, 31.65], [5.48, 6.08, 29.68], [5.47, 6.08, 27.68], [3.42, 3.68, 26.69], [4.47, 4.86, 25.69], [4.7, 4.65, 23.49], [6.01, 4.56, 33.58], [7.04, 5.77, 32.68], [0.83, 6.98, 31.65], [0.83, 6.99, 29.68], [0.83, 7.0, 27.68], [6.01, 4.57, 26.69], [7.03, 5.8, 25.77], [7.11, 5.86, 23.63], [1.36, 5.47, 33.58], [2.39, 6.68, 32.68], [3.42, 7.89, 31.65], [3.41, 7.89, 29.68], [3.42, 7.89, 27.66], [1.36, 5.49, 26.69], [2.38, 6.72, 25.66], [2.33, 6.91, 23.59], [2.91, 0.95, 33.58], [3.94, 2.15, 32.68], [4.97, 3.36, 31.65], [4.97, 3.37, 29.68], [4.98, 3.36, 27.68], [2.9, 0.94, 26.7], [3.92, 2.16, 25.74], [3.72, 2.15, 23.62], [5.49, 1.85, 33.58], [6.52, 3.06, 32.68], [0.32, 4.27, 31.65], [0.31, 4.27, 29.68], [0.34, 4.28, 27.68], [5.49, 1.86, 26.69], [6.54, 3.07, 25.69], [6.93, 3.1, 23.51], [0.84, 2.75, 33.58], [1.87, 3.96, 32.68], [2.9, 5.17, 31.65], [2.9, 5.18, 29.68], [2.92, 5.19, 27.67], [0.85, 2.77, 26.68], [1.88, 4.0, 25.68], [2.06, 4.26, 23.46], [2.39, 10.89, 33.58], [3.42, 12.1, 32.68], [4.45, 0.65, 31.65], [4.45, 0.66, 29.68], [4.46, 0.64, 27.68], [2.36, 10.9, 26.64], [3.4, 12.12, 25.69], [3.53, 12.08, 23.43], [4.97, 11.8, 33.58], [6.01, 0.35, 32.68], [7.04, 1.55, 31.65], [7.03, 1.56, 29.68], [7.05, 1.56, 27.68], [4.95, 11.8, 26.65], [5.99, 0.36, 25.7], [5.91, 0.57, 23.52], [0.32, 0.04, 33.58], [1.35, 1.25, 32.68], [2.38, 2.46, 31.65], [2.38, 2.46, 29.68], [2.39, 2.47, 27.68], [0.3, 0.04, 26.68], [1.34, 1.25, 25.72], [1.35, 0.92, 23.58], [4.46, 9.09, 33.58], [5.49, 10.29, 32.68], [6.52, 11.5, 31.65], [6.52, 11.51, 29.68], [6.5, 11.5, 27.67], [4.42, 9.11, 26.63], [5.45, 10.3, 25.64], [5.25, 10.07, 23.17], [7.04, 9.99, 33.58], [0.84, 11.2, 32.68], [1.87, 12.41, 31.65], [1.86, 12.41, 29.68], [1.86, 12.4, 27.68], [7.0, 10.0, 26.65], [0.79, 11.21, 25.66], [0.4, 11.14, 23.33]], "largest_force_eV_per_A": 0.068}, "run_times": ["structure search with the learned potential PET-MAD and D3 (184 atoms): 628 s on 16 vCPUs (AMD EPYC).", "r²SCAN+rVV10 relaxation of a slab in our DFT code, 7 runs (72 to 184 atoms): 121 to 1,145 s each on 16 vCPUs (AMD EPYC, Intel Xeon).", "r²SCAN+rVV10 single point of a slab in our DFT code, 3 runs (184 atoms): 391 to 915 s each on 60 vCPUs (Intel Xeon).", "r²SCAN+rVV10 single point of a slab in our DFT code, 4 runs (72 to 112 atoms): 131 to 305 s each on 16 vCPUs (AMD EPYC, Intel Xeon)."]}